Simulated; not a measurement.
{"guest": "F", "face": "Rh(110)", "about": "F in place of Rh, from the face inwards. That bears on whether it gathers at the face of a growing film of Rh, or is buried in it.", "method": "Plane-wave PAW DFT in VASP 6.6.1, with its usual datasets at 450 eV. rev-vdW-DF2 made the structures, from the proposals of the learned potential PET-MAD. RPBE, BEEF-vdW and r²SCAN+rVV10 are single points on those, with all lengths scaled to each one's own lattice. The face is an ideal one, in a small cell with no other defect, and energies are electronic unless they say otherwise. The slab is Rh48, 9.3 Å thick with its lowest 12 atoms held, in a cell of 0.61 nm² by 22.9 Å. Its k-mesh is 3×3 for structures and 4×4 shifted for energies, which are extrapolated from a Gaussian smearing of 0.2 eV, and have a dipole correction. The slab's runs have no spin, and each state was tested for a magnet from one start in rev-vdW-DF2. Against rev-vdW-DF2's, lengths are +1.2% in RPBE, +1.2% in BEEF-vdW, -0.3% in r²SCAN+rVV10. The guest is counted from HF less ½ H2, in the gas, and the atom that it replaces from solid Rh.", "search": "One Rh atom was replaced in each of 4 of its planes. At each site, PET-MAD relaxed 32 starts up to 1.5 Å off the site, and DFT the lowest one or two that stayed within 2.4 Å of it and left the other atoms on theirs. Any structure in which whole planes of the film had slid was set aside, even if lower, since these values are for the unfaulted film. The guest may be lower between the atoms, on top of the face, or where a neighbour has filled the site, none of which is sought here, and nor is any barrier.", "known_errors": ["Our check against measurements, mostly quoted ones, had only lone atoms in pure metals, with no halogen and only two on a lattice site. It added the interstitials' zero-point energies. For the deepest H's energy against the enthalpy of solution in the bulk, in 14 cases (H), rev-vdW-DF2 was off by a mean 0.11 eV (24% of their mean size), and by 21% in the changes between them, which met our mark. The first figure is 42% in RPBE, 52% in BEEF-vdW and 23% in r²SCAN+rVV10. For the face's state against the deepest, beside the enthalpy of segregation, in 15 cases (C, S, Si and H), rev-vdW-DF2 was off by a mean 0.29 eV (23% of their mean size), and by 56% in the changes between them, which missed our mark. The first figure is 25% in RPBE, 25% in BEEF-vdW and 30% in r²SCAN+rVV10. Those on a lattice site were off by 0.70 eV (50%) and 0.75 eV (79%), against measurements that we had marked beforehand as weak.", "In random samples, the differences between a case's states and tops moved by a mean 0.01 eV (1% of their mean size) and at most 0.10 eV, in 174 cases, with two more k-points each way in rev-vdW-DF2. Lone atoms' formation energies then moved by a mean 0.01 eV (1% of their mean size) and at most 0.14 eV, in 171 cases. The Bader charges' grid wasn't tested.", "Our DFT code, a second code with its own datasets, differed on the energies between states and tops by a mean 0.02 eV (1% of their mean size) and at most 0.14 eV, in 122 cases, and in r²SCAN+rVV10 by a mean 0.02 eV (1% of their mean size) and at most 0.15 eV, in 122 cases. It didn't repeat the formation energies.", "On lattice sites, a larger slab moved those differences in rev-vdW-DF2 by a mean 0.11 eV (13% of their mean size) and at most 0.53 eV, in 18 cases, and the formation energies by a mean 0.09 eV (5% of their mean size) and at most 0.59 eV, in 20 cases.", "Between the atoms, a larger slab moved those differences in rev-vdW-DF2 by a mean 0.08 eV (4% of their mean size) and at most 0.37 eV, in 9 cases, and the formation energies by a mean 0.05 eV (4% of their mean size) and at most 0.20 eV, in 9 cases.", "With three times the starts, on the same potential, 1 of 119 states and 1 of 15 tops were new or over 0.05 eV lower."], "sites": [{"site_under_the_outermost_atoms_Å": 0.0, "outcome": "No minimum was found with the guest on that site. DFT's starts ended 4 with the guest over 2.4 Å from the site."}, {"site_under_the_outermost_atoms_Å": 1.2, "outcome": "No minimum was found with the guest on that site. DFT's starts ended 3 with the guest over 2.4 Å from the site."}, {"site_under_the_outermost_atoms_Å": 4.0, "the_guest_lies": "in the site", "formation_energy_eV": {"rev-vdW-DF2": 3.6, "RPBE": 3.8, "BEEF-vdW": 3.41, "r²SCAN+rVV10": 3.48, "range": "0.39 eV, 11% of their mean size", "signs": "agree"}, "energy_over_that_at_5.2_Å_eV": {"rev-vdW-DF2": 0.03, "RPBE": 0.03, "BEEF-vdW": 0.02, "r²SCAN+rVV10": 0.04, "range": "0.02 eV, of values near zero", "signs": "too near zero to tell"}, "in_rev-vdW-DF2": {"move_off_the_site_Å": 0.52, "height_over_the_clean_face's_outermost_atoms_Å": -4.47, "nearest_neighbours_Å": {"Rh": [2.23, 2.46, 2.46, 2.5, 2.5]}, "bader_charge_e": -0.66, "largest_move_of_a_film_atom_Å": 0.07, "it_and_its_neighbours_Å": "F 0.00 0.00 -4.47; Rh 0.03 0.01 -6.70; Rh -1.33 -1.92 -5.23; Rh -2.24 0.66 -5.23; Rh 2.30 -0.64 -5.23; Rh 1.38 1.94 -5.23"}}, {"site_under_the_outermost_atoms_Å": 5.2, "the_guest_lies": "in the site", "formation_energy_eV": {"rev-vdW-DF2": 3.57, "RPBE": 3.77, "BEEF-vdW": 3.39, "r²SCAN+rVV10": 3.45, "range": "0.38 eV, 11% of their mean size", "signs": "agree"}, "in_rev-vdW-DF2": {"move_off_the_site_Å": 0.46, "height_over_the_clean_face's_outermost_atoms_Å": -4.77, "nearest_neighbours_Å": {"Rh": [2.19, 2.48, 2.49, 2.5, 2.51]}, "bader_charge_e": -0.66, "largest_move_of_a_film_atom_Å": 0.06, "it_and_its_neighbours_Å": "F 0.00 0.00 -4.77; Rh 0.02 0.00 -2.58; Rh -2.26 0.65 -3.96; Rh -1.34 -1.93 -3.97; Rh 1.38 1.93 -3.96; Rh 2.29 -0.65 -3.96"}}], "run_times": ["rev-vdW-DF2 single points on a crystal at several volumes in VASP (1 atoms): 361 s on 16 vCPUs (AMD EPYC).", "RPBE single points on a crystal at several volumes in VASP (1 atoms): 28 s on 16 vCPUs (Intel Xeon).", "BEEF-vdW single points on a crystal at several volumes in VASP (1 atoms): 242 s on 16 vCPUs (Intel Xeon).", "r²SCAN+rVV10 single points on a crystal at several volumes in VASP (1 atoms): 82 s on 16 vCPUs (AMD EPYC).", "a search with the learned potential PET-MAD, 5 runs (48 atoms): 44 to 74 s each on 16 vCPUs (AMD EPYC, Intel Xeon).", "rev-vdW-DF2 relaxation of a slab in VASP, with the learned potential PET-MAD choosing the steps, 11 runs (48 atoms): 812 to 3,770 s each on 16 vCPUs (AMD EPYC, Intel Xeon).", "rev-vdW-DF2 single point on a slab in VASP, with Bader's charges by critic2, 3 runs (48 atoms): 618 to 892 s each on 16 vCPUs (AMD EPYC).", "RPBE, BEEF-vdW and r²SCAN+rVV10 single points on a slab in VASP, 3 runs (48 atoms): 1,880 to 4,192 s each on 16 vCPUs (AMD EPYC).", "rev-vdW-DF2 test for spin in VASP, 3 runs (48 atoms): 6,013 to 8,843 s each on 16 vCPUs (AMD EPYC, Intel Xeon).", "rev-vdW-DF2 relaxation of a molecule, and its single points in four functionals, in VASP, 2 runs (2 atoms): 132 to 278 s each on 16 vCPUs (AMD EPYC, Intel Xeon)."]}